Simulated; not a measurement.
{"formula": "K4La3PuO8", "space_group": "R-3m", "property": "electric field gradients and quadrupole couplings", "method": {"name": "r²SCAN+U (U = 1 eV on Pu)", "program": "dft", "known_error": "In our tests on 74 crystals, none a known magnet or with a U, 83 quadrupole couplings lay typically 10% from the measured ones, but small ones can be far off, and in four salts with nearly degenerate d orbitals Fe's Mössbauer splittings were mostly 1.6 to 3 times too large."}, "notes": ["The gradients are for atoms at rest. Vzz is the tensor's principal value of largest size. A coupling is the size of eQVzz/h, for the isotope's tabulated quadrupole moment Q (Stone, IAEA, INDC(NDS)-0833, 2021). A site's number counts its element's sites in the structure's order.", "Spin–orbit coupling is left out, which can move the gradients at and beside Pu. In our tests it moved some heavy elements' by next to nothing, and Bi's in Bi₂Se₃ by over half.", "The remaining notes are on the crystal's structure and ground state.", "With spin–orbit coupling a gap in r²SCAN+U is usually too narrow, so it needn't be nearer the real one than the gap without.", "r²SCAN+U can choose the wrong magnetic order, or give one to a crystal that really has none."], "caution": "The crystal's structure or ground state is in some doubt; see the notes after the results.", "structure": {"cell": {"a": 7.379, "c": 18.641}, "sites": [["K", "3a", 0, 0, 0], ["K", "9e", 0.5, 0, 0], ["La", "9d", 0.5, 0, 0.5], ["Pu", "3b", 0, 0, 0.5], ["O", "6c", 0, 0, 0.2311], ["O", "18h", 0.1639, 0.8361, 0.5642]], "relaxed_in": "r²SCAN+U (U = 1 eV on Pu)", "starting_structure": "a calculated one from the Alexandria database"}, "values": {"sites": {"K1": {"Vzz_1e21_V_per_m2": -1.87, "asymmetry": 0.04, "isotope": "39K", "quadrupole_coupling_size_MHz": 2.72, "highest_NQR_line_MHz": 1.36}, "K2": {"Vzz_1e21_V_per_m2": -2.42, "asymmetry": 0.12, "isotope": "39K", "quadrupole_coupling_size_MHz": 3.53, "highest_NQR_line_MHz": 1.77}, "La": {"Vzz_1e21_V_per_m2": 19.1, "asymmetry": 0.11, "isotope": "139La", "quadrupole_coupling_size_MHz": 95.0, "highest_NQR_line_MHz": 20.3}, "Pu": {"Vzz_1e21_V_per_m2": null}, "O1": {"Vzz_1e21_V_per_m2": 1.3, "asymmetry": 0.03, "isotope": "17O", "quadrupole_coupling_size_MHz": 0.808, "highest_NQR_line_MHz": 0.242}, "O2": {"Vzz_1e21_V_per_m2": 1.29, "asymmetry": 0.69, "isotope": "17O", "quadrupole_coupling_size_MHz": 0.799, "highest_NQR_line_MHz": 0.223}}}, "ground_state": {"method": "r²SCAN+U", "program": "dft", "energy_above_hull_meV_per_atom": 2, "magnetic_order": "antiferromagnetic"}, "notes_on_the_results": {"notes": ["In 10²¹ V/m², Vzz comes out as +37.5 (asymmetry 0.22) at Pu. That isn't given as a value, since the f shell may be partly filled, and this calculation can't be relied on for which of its orbitals are filled.", "Among the atoms of La, Vzz lies along 3 different directions.", "The gradients are those of the magnetic state, whose order, uneven filling of the orbitals or slight distortion can give a site a gradient or an asymmetry that the structure's symmetry forbids. Where it makes a site's atoms differ, the largest is given. Vzz runs from −2.42 to −2.35 at K2 and from +1.23 to +1.29 at O2. An NQR line leaves out the hyperfine field of that order, which would split it.", "The remaining notes are on the crystal's structure and ground state.", "The ground state's moments on plutonium are the spins alone, without the orbital moments that spin–orbit coupling brings. The real moments on plutonium, and their order, may be quite different, or they may vanish.", "The electrons with a U may settle in several states, and this is the lowest that a search found in this cell.", "The ground state's band edges weren't searched for again with spin–orbit coupling, so its gap with that may be too wide."]}, "run_times": {"this_property": ["r²SCAN+U single point with electric field gradients (32 atoms, 64 k-points, spin-polarised): 88 s on 16 vCPUs (Intel Xeon)."]}}